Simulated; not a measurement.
{"formula": "Pd2RhSn", "space_group": "I-4m2", "property": "Mössbauer parameters", "of": {"nucleus": "119Sn"}, "method": {"name": "r²SCAN", "program": "dft", "known_error": "In our tests its isomer shifts missed 27 measured ones by 0.12 mm/s on average, and its splittings were typically a quarter off, and too large for tin(II)."}, "notes": ["The parameters are for atoms at rest. Velocities are for the γ ray of 23.87 keV. The splitting has the sign of eQVzz, for the excited level's tabulated quadrupole moment Q of −132 mb (Stone, IAEA, INDC(NDS)-0833, 2021).", "The isomer shift is against CaSnO₃ or SnO₂, from the density at the nucleus by a straight line that is fitted to the measured shifts of 27 sites. How well it ranks similar crystals hasn't been tested.", "Spin–orbit coupling is left out, which can move the gradients at and beside Sn. In our tests it moved some heavy elements' by next to nothing, and Bi's in Bi₂Se₃ by over half."], "values": {"sites": {"Sn": {"isomer_shift_mm_per_s": 1.45, "quadrupole_splitting_mm_per_s": -0.01, "Vzz_1e21_V_per_m2": 0.12, "asymmetry": 0, "Vzz_axis": "along c"}}}, "structure": {"cell": {"a": 4.492, "c": 6.244}, "sites": [["Pd", "2a", 0, 0, 0], ["Pd", "2c", 0, 0.5, 0.25], ["Rh", "2b", 0, 0, 0.5], ["Sn", "2d", 0, 0.5, 0.75]], "relaxed_in": "r²SCAN", "starting_structure": "a calculated one from the Alexandria database"}, "ground_state": {"method": "r²SCAN", "program": "dft", "energy_above_hull_meV_per_atom": 56, "magnetic_order": "none"}, "notes_on_the_results": {"notes": ["By Löwdin's projections, Sn's valence shell holds 1.33 s and 2.63 p electrons, of which the p orbital along the axis of Vzz holds 0.87 electrons, and the two across it 0.88 each on average. These counts move charge from anions to cations, so they compare only between sites with like neighbours, and to about 0.03 electron. In our tests an imbalance of under 0.2 electron followed the gradient poorly. In a few test crystals an s electron was worth about +3.6 mm/s of shift, and a p electron −0.4."]}, "run_times": {"this_property": ["r²SCAN single point with electric field gradients (4 atoms, 25×25×25 k-mesh): 44 s on 16 vCPUs (Intel Xeon).", "r²SCAN single point with electric field gradients (4 atoms, 18×18×18 k-mesh): 91 s on 4 vCPUs (Intel Xeon).", "r²SCAN single point (4 atoms, 15×15×15 k-mesh): 24 s on 4 vCPUs (AMD EPYC).", "Together these used 19 vCPU-minutes."]}}